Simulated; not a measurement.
{"formula": "TiS2", "space_group": "P-3m1", "property": "self-trapping of a carrier as a small polaron", "of": {"carrier": "hole"}, "method": {"name": "r²SCAN+rVV10 supercell at one k-point, searched from several distortions in PBEsol, with the carrier's self-interaction avoided by taking its energy from an orbital of the distorted, neutral cell and its forces from a run with a twentieth of it", "program": "VASP 6.6.1, with our DFT code for the permittivities", "known_error": "In 34 cases in oxides and halides, of which only three were free holes, it agreed with measurement on whether a carrier traps itself."}, "notes": ["A starting distortion around a single atom was calculated for S and Ti."], "caution": "The crystal's structure or ground state is in some doubt; see the notes after the results.", "values": {"trapping_energy_eV": 0.0}, "structure": {"cell": {"a": 3.411, "c": 5.74}, "sites": [["Ti", "1a", 0, 0, 0], ["S", "2d", "1/3", "2/3", 0.2448]], "relaxed_in": "r²SCAN+rVV10", "starting_structure": "a measured one from the Crystallography Open Database"}, "ground_state": {"method": "r²SCAN+rVV10", "program": "our DFT code", "energy_above_hull_meV_per_atom": 0, "magnetic_order": "none"}, "notes_on_the_results": {"notes": ["The supercell has 54 atoms, and its images lie 10.2 Å apart. In that cell, at one mean-value k-point, away from Γ, VASP relaxed four starting distortions with PBEsol, in which none bound the hole, and then the likeliest of them with r²SCAN+rVV10. In r²SCAN+rVV10, at that k-point, the undistorted cell's highest filled orbital is 89% on S and 11% on Ti, counting only what lies within spheres about the atoms.", "No self-trapped hole was found. From the likeliest starting structure it spread too far to count as localised in both functionals, even when the forces that it exerts on the atoms were artificially increased. So the trapping energy is given as 0. A large polaron, wider than the cell, isn't ruled out.", "The remaining notes are on the crystal's structure and ground state.", "In r²SCAN+rVV10, a gap as narrow as this crystal's is often half the real one, or less."]}, "run_times": {"this_property": ["Our DFT code, r²SCAN single point, 2 runs (3 atoms): 4 s (196 k-points) and 5 s (847 k-points) on 4 vCPUs (AMD EPYC).", "Our DFT code, r²SCAN single point with band energies, 3 runs (3 atoms, 450 k-points): from 4 s (bands at 6 k-points) to 6 s (bands at 232 k-points) on 4 vCPUs (AMD EPYC), summing to 15 s.", "Our DFT code, r²SCAN DFPT Γ-point phonons, permittivity and Born charges with their ground state (3 atoms, 847 k-points, 1,372-point k-mesh for the density and further k-points of its own for the field's response): 27 s on 16 vCPUs (AMD EPYC)."]}}